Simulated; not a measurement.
{"series": "the step X• + H₂ → X–H + H (X is the site's own atom), at the dangling bonds in a stack of nitrided GeO₂ on Ge(001)", "what_changes": "the site", "about": "These values are gathered from the members' own records, and the series may have further members that aren't given here. A pair of members is compared in the methods that have both. The methods disagree on it if two put it in opposite orders, each by more than any stated margin, and it's otherwise too close to tell if one is within that margin. Signs are counted likewise. A percentage is null where the mean size is within the margin. Agreement between methods doesn't show that they're right.", "quantities": [{"quantity": "the barrier from the start, in eV", "methods_and_checks": ["Plane-wave PAW DFT, with waves that fade out about a cutoff of 510 eV and end at 561, the one k-point (¼, ¼, ¼) and 0.01 eV of Gaussian smearing. A learned potential proposed each route, and r²SCAN and HSE06 each relaxed its ends and its elastic band, unless a member's note says otherwise. The other hybrids are single points on HSE06's path, and the other functionals on r²SCAN's. Each member has its own lowest route, so the partner atoms can differ, as well as what the series changes. A route has a start and an end. Each is this route's own local minimum, with the reactants or the products side by side, and their lowest form can lie well under it. A site alone was relaxed once from the clean stack's structure, with no search for lower forms. Against 10 measured activation energies of H₂'s reaction with dangling bonds and of the H's loss, with zero-point terms, HSE06 was 0.35 eV off on average (16% of their size). That missed our marks, but beat predicting no change between like cases. The others' mean misses were: HISS 0.36 eV (17%), r²SCAN 0.39 eV (18%). At the Si and Ge of a channel, its barriers counted from H₂ in the gas were on average 0.33 eV too low (21%), and its energies to free an H atom 0.48 eV too high (18%). Some of the measured barriers count from H₂ dissolved in the oxide, which could move that first error by 0.1 eV (6%) either way. Those are all in Si, SiGe, SiC or SiO₂, and no other material's, passivant's or step's energy was checked."], "members": [{"member": "a dangling bond on Ge, backed by three Ge, at H98, 0.9 Å into the Ge from interface 1, Ge(001) under nitrided GeO₂", "note": "In HSE06 and r²SCAN the H that is given off ends bonded to Ge88, and not as a free atom. In r²SCAN the program warned that an end may lie above its minimum, which would make the barrier from it too low. In r²SCAN the path dips at least 0.06 eV under its end on that side of the top, so the barrier from that dip is higher.", "HSE06": 0.96, "HISS": 1.14, "LC-ωPBE": 1.37}, {"member": "a dangling bond on Ge, backed by three Ge, at H99, 0.9 Å into the Ge from interface 2, Ge(001) under nitrided GeO₂", "note": "In HSE06 and r²SCAN the H that is given off ends bonded to Ge14, and not as a free atom.", "HSE06": 1.64, "HISS": 1.58, "LC-ωPBE": 1.47, "r²SCAN": 1.63, "r²SCAN+rVV10": 1.62, "RPBE": 1.86}, {"member": "a dangling bond on Ge, backed by three O, at H110, 5.1 Å into the amorphous GeO₂ from interface 1, Ge(001) under nitrided GeO₂", "note": "In HSE06 and r²SCAN the end reacted as it relaxed, so it was relaxed again with H194–H195 held apart, at about a learned potential's distance. It is no minimum, and energies that count from it depend on that distance. In HSE06 and r²SCAN the program warned that the band's barrier is doubtful. In HSE06 and r²SCAN no point of the path is higher than its end, which stands for the top.", "HSE06": 0.94, "HISS": 0.82, "LC-ωPBE": 0.83, "r²SCAN": 0.97, "r²SCAN+rVV10": 0.96, "RPBE": 1.21}], "agreement": {"margin": 0.05, "all methods": {"on_each_member's_sign": {"agree": 3, "disagree": 0}, "on_each_pair's_order": {"agree": 2, "disagree": 0, "too_close_to_tell": 1}}, "HISS against HSE06": {"on_each_member's_sign": {"agree": 3, "disagree": 0}, "on_each_pair's_order": {"agree": 2, "disagree": 0, "too_close_to_tell": 1}, "mean_difference": 0.0, "mean_absolute_difference_as_percent_of_the_mean_size": 10.2, "mean_absolute_difference_in_changes_between_members_as_percent_of_their_mean_size": 42.9}, "LC-ωPBE against HSE06": {"on_each_member's_sign": {"agree": 3, "disagree": 0}, "on_each_pair's_order": {"agree": 2, "disagree": 0, "too_close_to_tell": 1}, "mean_difference": 0.0433, "mean_absolute_difference_as_percent_of_the_mean_size": 19.5, "mean_absolute_difference_in_changes_between_members_as_percent_of_their_mean_size": 82.9}, "r²SCAN against HSE06": {"on_each_member's_sign": {"agree": 2, "disagree": 0}, "on_each_pair's_order": {"agree": 1, "disagree": 0}, "mean_difference": 0.01, "mean_absolute_difference_as_percent_of_the_mean_size": 1.6, "mean_absolute_difference_in_changes_between_members_as_percent_of_their_mean_size": 5.7}, "r²SCAN+rVV10 against HSE06": {"on_each_member's_sign": {"agree": 2, "disagree": 0}, "on_each_pair's_order": {"agree": 1, "disagree": 0}, "mean_difference": 0.0, "mean_absolute_difference_as_percent_of_the_mean_size": 1.6, "mean_absolute_difference_in_changes_between_members_as_percent_of_their_mean_size": 5.7}, "RPBE against HSE06": {"on_each_member's_sign": {"agree": 2, "disagree": 0}, "on_each_pair's_order": {"agree": 1, "disagree": 0}, "mean_difference": 0.245, "mean_absolute_difference_as_percent_of_the_mean_size": 19.0, "mean_absolute_difference_in_changes_between_members_as_percent_of_their_mean_size": 7.1}}}, {"quantity": "the top's height over the separated reactants, with the site neutral, any molecule in the gas and any carrier at the band edge of Ge, in eV", "methods_and_checks": ["Plane-wave PAW DFT, with waves that fade out about a cutoff of 510 eV and end at 561, the one k-point (¼, ¼, ¼) and 0.01 eV of Gaussian smearing. A learned potential proposed each route, and r²SCAN and HSE06 each relaxed its ends and its elastic band, unless a member's note says otherwise. The other hybrids are single points on HSE06's path, and the other functionals on r²SCAN's. Each member has its own lowest route, so the partner atoms can differ, as well as what the series changes. A route has a start and an end. Each is this route's own local minimum, with the reactants or the products side by side, and their lowest form can lie well under it. A site alone was relaxed once from the clean stack's structure, with no search for lower forms. Against 10 measured activation energies of H₂'s reaction with dangling bonds and of the H's loss, with zero-point terms, HSE06 was 0.35 eV off on average (16% of their size). That missed our marks, but beat predicting no change between like cases. The others' mean misses were: HISS 0.36 eV (17%), r²SCAN 0.39 eV (18%). At the Si and Ge of a channel, its barriers counted from H₂ in the gas were on average 0.33 eV too low (21%), and its energies to free an H atom 0.48 eV too high (18%). Some of the measured barriers count from H₂ dissolved in the oxide, which could move that first error by 0.1 eV (6%) either way. Those are all in Si, SiGe, SiC or SiO₂, and no other material's, passivant's or step's energy was checked."], "members": [{"member": "a dangling bond on Ge, backed by three Ge, at H98, 0.9 Å into the Ge from interface 1, Ge(001) under nitrided GeO₂", "note": "In HSE06 and r²SCAN the H that is given off ends bonded to Ge88, and not as a free atom. In r²SCAN the program warned that an end may lie above its minimum, which would make the barrier from it too low. In r²SCAN the path dips at least 0.06 eV under its end on that side of the top, so the barrier from that dip is higher.", "HSE06": 1.29, "HISS": 1.42, "LC-ωPBE": 1.64}, {"member": "a dangling bond on Ge, backed by three Ge, at H99, 0.9 Å into the Ge from interface 2, Ge(001) under nitrided GeO₂", "note": "In HSE06 and r²SCAN the H that is given off ends bonded to Ge14, and not as a free atom.", "HSE06": 1.71, "HISS": 1.62, "LC-ωPBE": 1.52, "r²SCAN": 1.62, "r²SCAN+rVV10": 1.51, "RPBE": 2.12}, {"member": "a dangling bond on Ge, backed by three O, at H110, 5.1 Å into the amorphous GeO₂ from interface 1, Ge(001) under nitrided GeO₂", "note": "In HSE06 and r²SCAN the end reacted as it relaxed, so it was relaxed again with H194–H195 held apart, at about a learned potential's distance. It is no minimum, and energies that count from it depend on that distance. In HSE06 and r²SCAN the program warned that the band's barrier is doubtful. In HSE06 and r²SCAN no point of the path is higher than its end, which stands for the top.", "HSE06": 1.07, "HISS": 0.91, "LC-ωPBE": 0.94, "r²SCAN": 1.03, "r²SCAN+rVV10": 0.92, "RPBE": 1.56}], "agreement": {"margin": 0.05, "all methods": {"on_each_member's_sign": {"agree": 3, "disagree": 0}, "on_each_pair's_order": {"agree": 2, "disagree": 1}}, "HISS against HSE06": {"on_each_member's_sign": {"agree": 3, "disagree": 0}, "on_each_pair's_order": {"agree": 3, "disagree": 0}, "mean_difference": -0.04, "mean_absolute_difference_as_percent_of_the_mean_size": 9.3, "mean_absolute_difference_in_changes_between_members_as_percent_of_their_mean_size": 45.3}, "LC-ωPBE against HSE06": {"on_each_member's_sign": {"agree": 3, "disagree": 0}, "on_each_pair's_order": {"agree": 2, "disagree": 1}, "mean_difference": 0.01, "mean_absolute_difference_as_percent_of_the_mean_size": 16.5, "mean_absolute_difference_in_changes_between_members_as_percent_of_their_mean_size": 84.4}, "r²SCAN against HSE06": {"on_each_member's_sign": {"agree": 2, "disagree": 0}, "on_each_pair's_order": {"agree": 1, "disagree": 0}, "mean_difference": -0.065, "mean_absolute_difference_as_percent_of_the_mean_size": 4.7, "mean_absolute_difference_in_changes_between_members_as_percent_of_their_mean_size": 7.8}, "r²SCAN+rVV10 against HSE06": {"on_each_member's_sign": {"agree": 2, "disagree": 0}, "on_each_pair's_order": {"agree": 1, "disagree": 0}, "mean_difference": -0.175, "mean_absolute_difference_as_percent_of_the_mean_size": 12.6, "mean_absolute_difference_in_changes_between_members_as_percent_of_their_mean_size": 7.8}, "RPBE against HSE06": {"on_each_member's_sign": {"agree": 2, "disagree": 0}, "on_each_pair's_order": {"agree": 1, "disagree": 0}, "mean_difference": 0.45, "mean_absolute_difference_as_percent_of_the_mean_size": 32.4, "mean_absolute_difference_in_changes_between_members_as_percent_of_their_mean_size": 12.5}}}, {"quantity": "the reaction energy between the separated reactants and products, in eV", "methods_and_checks": ["Plane-wave PAW DFT, with waves that fade out about a cutoff of 510 eV and end at 561, the one k-point (¼, ¼, ¼) and 0.01 eV of Gaussian smearing. A learned potential proposed each route, and r²SCAN and HSE06 each relaxed its ends and its elastic band, unless a member's note says otherwise. The other hybrids are single points on HSE06's path, and the other functionals on r²SCAN's. Each member has its own lowest route, so the partner atoms can differ, as well as what the series changes. A route has a start and an end. Each is this route's own local minimum, with the reactants or the products side by side, and their lowest form can lie well under it. A site alone was relaxed once from the clean stack's structure, with no search for lower forms. Against 10 measured activation energies of H₂'s reaction with dangling bonds and of the H's loss, with zero-point terms, HSE06 was 0.35 eV off on average (16% of their size). That missed our marks, but beat predicting no change between like cases. The others' mean misses were: HISS 0.36 eV (17%), r²SCAN 0.39 eV (18%). At the Si and Ge of a channel, its barriers counted from H₂ in the gas were on average 0.33 eV too low (21%), and its energies to free an H atom 0.48 eV too high (18%). Some of the measured barriers count from H₂ dissolved in the oxide, which could move that first error by 0.1 eV (6%) either way. Those are all in Si, SiGe, SiC or SiO₂, and no other material's, passivant's or step's energy was checked."], "members": [{"member": "a dangling bond on Ge, backed by three Ge, at H98, 0.9 Å into the Ge from interface 1, Ge(001) under nitrided GeO₂", "note": "In HSE06 and r²SCAN the H that is given off ends bonded to Ge88, and not as a free atom. In r²SCAN the program warned that an end may lie above its minimum, which would make the barrier from it too low. In r²SCAN the path dips at least 0.06 eV under its end on that side of the top, so the barrier from that dip is higher.", "HSE06": 1.5, "HISS": 1.38, "LC-ωPBE": 1.23, "r²SCAN": 1.63, "r²SCAN+rVV10": 1.6, "RPBE": 1.86}, {"member": "a dangling bond on Ge, backed by three Ge, at H99, 0.9 Å into the Ge from interface 2, Ge(001) under nitrided GeO₂", "note": "In HSE06 and r²SCAN the H that is given off ends bonded to Ge14, and not as a free atom.", "HSE06": 1.65, "HISS": 1.53, "LC-ωPBE": 1.38, "r²SCAN": 1.76, "r²SCAN+rVV10": 1.72, "RPBE": 1.99}, {"member": "a dangling bond on Ge, backed by three O, at H110, 5.1 Å into the amorphous GeO₂ from interface 1, Ge(001) under nitrided GeO₂", "note": "In HSE06 and r²SCAN the end reacted as it relaxed, so it was relaxed again with H194–H195 held apart, at about a learned potential's distance. It is no minimum, and energies that count from it depend on that distance. In HSE06 and r²SCAN the program warned that the band's barrier is doubtful. In HSE06 and r²SCAN no point of the path is higher than its end, which stands for the top.", "HSE06": 0.95, "HISS": 0.81, "LC-ωPBE": 0.82, "r²SCAN": 1.09, "r²SCAN+rVV10": 1.05, "RPBE": 1.31}], "agreement": {"margin": 0.05, "all methods": {"on_each_member's_sign": {"agree": 3, "disagree": 0}, "on_each_pair's_order": {"agree": 3, "disagree": 0}}, "HISS against HSE06": {"on_each_member's_sign": {"agree": 3, "disagree": 0}, "on_each_pair's_order": {"agree": 3, "disagree": 0}, "mean_difference": -0.127, "mean_absolute_difference_as_percent_of_the_mean_size": 9.3, "mean_absolute_difference_in_changes_between_members_as_percent_of_their_mean_size": 2.9}, "LC-ωPBE against HSE06": {"on_each_member's_sign": {"agree": 3, "disagree": 0}, "on_each_pair's_order": {"agree": 3, "disagree": 0}, "mean_difference": -0.223, "mean_absolute_difference_as_percent_of_the_mean_size": 16.3, "mean_absolute_difference_in_changes_between_members_as_percent_of_their_mean_size": 20.0}, "r²SCAN against HSE06": {"on_each_member's_sign": {"agree": 3, "disagree": 0}, "on_each_pair's_order": {"agree": 3, "disagree": 0}, "mean_difference": 0.127, "mean_absolute_difference_as_percent_of_the_mean_size": 9.3, "mean_absolute_difference_in_changes_between_members_as_percent_of_their_mean_size": 4.3}, "r²SCAN+rVV10 against HSE06": {"on_each_member's_sign": {"agree": 3, "disagree": 0}, "on_each_pair's_order": {"agree": 3, "disagree": 0}, "mean_difference": 0.09, "mean_absolute_difference_as_percent_of_the_mean_size": 6.6, "mean_absolute_difference_in_changes_between_members_as_percent_of_their_mean_size": 4.3}, "RPBE against HSE06": {"on_each_member's_sign": {"agree": 3, "disagree": 0}, "on_each_pair's_order": {"agree": 3, "disagree": 0}, "mean_difference": 0.353, "mean_absolute_difference_as_percent_of_the_mean_size": 25.9, "mean_absolute_difference_in_changes_between_members_as_percent_of_their_mean_size": 2.9}}}, {"quantity": "the reverse barrier, in eV", "methods_and_checks": ["Plane-wave PAW DFT, with waves that fade out about a cutoff of 510 eV and end at 561, the one k-point (¼, ¼, ¼) and 0.01 eV of Gaussian smearing. A learned potential proposed each route, and r²SCAN and HSE06 each relaxed its ends and its elastic band, unless a member's note says otherwise. The other hybrids are single points on HSE06's path, and the other functionals on r²SCAN's. Each member has its own lowest route, so the partner atoms can differ, as well as what the series changes. A route has a start and an end. Each is this route's own local minimum, with the reactants or the products side by side, and their lowest form can lie well under it. A site alone was relaxed once from the clean stack's structure, with no search for lower forms. Against 10 measured activation energies of H₂'s reaction with dangling bonds and of the H's loss, with zero-point terms, HSE06 was 0.35 eV off on average (16% of their size). That missed our marks, but beat predicting no change between like cases. The others' mean misses were: HISS 0.36 eV (17%), r²SCAN 0.39 eV (18%). At the Si and Ge of a channel, its barriers counted from H₂ in the gas were on average 0.33 eV too low (21%), and its energies to free an H atom 0.48 eV too high (18%). Some of the measured barriers count from H₂ dissolved in the oxide, which could move that first error by 0.1 eV (6%) either way. Those are all in Si, SiGe, SiC or SiO₂, and no other material's, passivant's or step's energy was checked."], "members": [{"member": "a dangling bond on Ge, backed by three Ge, at H99, 0.9 Å into the Ge from interface 2, Ge(001) under nitrided GeO₂", "note": "In HSE06 and r²SCAN the H that is given off ends bonded to Ge14, and not as a free atom.", "HSE06": 0.79, "HISS": 0.76, "LC-ωPBE": 0.78, "r²SCAN": 0.77, "r²SCAN+rVV10": 0.75, "RPBE": 0.87}, {"member": "a dangling bond on Ge, backed by three O, at H110, 5.1 Å into the amorphous GeO₂ from interface 1, Ge(001) under nitrided GeO₂", "note": "In HSE06 and r²SCAN the end reacted as it relaxed, so it was relaxed again with H194–H195 held apart, at about a learned potential's distance. It is no minimum, and energies that count from it depend on that distance. In HSE06 and r²SCAN the program warned that the band's barrier is doubtful. In HSE06 and r²SCAN no point of the path is higher than its end, which stands for the top.", "HSE06": 0.0, "HISS": 0.0, "LC-ωPBE": 0.0, "r²SCAN": 0.0, "r²SCAN+rVV10": 0.0, "RPBE": 0.0}], "agreement": {"margin": 0.05, "all methods": {"on_each_member's_sign": {"agree": 1, "disagree": 0, "too_close_to_tell": 1}, "on_each_pair's_order": {"agree": 1, "disagree": 0}}, "HISS against HSE06": {"on_each_member's_sign": {"agree": 1, "disagree": 0, "too_close_to_tell": 1}, "on_each_pair's_order": {"agree": 1, "disagree": 0}, "mean_difference": -0.015, "mean_absolute_difference_as_percent_of_the_mean_size": 3.8, "mean_absolute_difference_in_changes_between_members_as_percent_of_their_mean_size": 3.8}, "LC-ωPBE against HSE06": {"on_each_member's_sign": {"agree": 1, "disagree": 0, "too_close_to_tell": 1}, "on_each_pair's_order": {"agree": 1, "disagree": 0}, "mean_difference": -0.005, "mean_absolute_difference_as_percent_of_the_mean_size": 1.3, "mean_absolute_difference_in_changes_between_members_as_percent_of_their_mean_size": 1.3}, "r²SCAN against HSE06": {"on_each_member's_sign": {"agree": 1, "disagree": 0, "too_close_to_tell": 1}, "on_each_pair's_order": {"agree": 1, "disagree": 0}, "mean_difference": -0.01, "mean_absolute_difference_as_percent_of_the_mean_size": 2.5, "mean_absolute_difference_in_changes_between_members_as_percent_of_their_mean_size": 2.5}, "r²SCAN+rVV10 against HSE06": {"on_each_member's_sign": {"agree": 1, "disagree": 0, "too_close_to_tell": 1}, "on_each_pair's_order": {"agree": 1, "disagree": 0}, "mean_difference": -0.02, "mean_absolute_difference_as_percent_of_the_mean_size": 5.1, "mean_absolute_difference_in_changes_between_members_as_percent_of_their_mean_size": 5.1}, "RPBE against HSE06": {"on_each_member's_sign": {"agree": 1, "disagree": 0, "too_close_to_tell": 1}, "on_each_pair's_order": {"agree": 1, "disagree": 0}, "mean_difference": 0.04, "mean_absolute_difference_as_percent_of_the_mean_size": 10.1, "mean_absolute_difference_in_changes_between_members_as_percent_of_their_mean_size": 10.1}}}, {"quantity": "the reaction energy, in eV", "methods_and_checks": ["Plane-wave PAW DFT, with waves that fade out about a cutoff of 510 eV and end at 561, the one k-point (¼, ¼, ¼) and 0.01 eV of Gaussian smearing. A learned potential proposed each route, and r²SCAN and HSE06 each relaxed its ends and its elastic band, unless a member's note says otherwise. The other hybrids are single points on HSE06's path, and the other functionals on r²SCAN's. Each member has its own lowest route, so the partner atoms can differ, as well as what the series changes. A route has a start and an end. Each is this route's own local minimum, with the reactants or the products side by side, and their lowest form can lie well under it. A site alone was relaxed once from the clean stack's structure, with no search for lower forms. Against 10 measured activation energies of H₂'s reaction with dangling bonds and of the H's loss, with zero-point terms, HSE06 was 0.35 eV off on average (16% of their size). That missed our marks, but beat predicting no change between like cases. The others' mean misses were: HISS 0.36 eV (17%), r²SCAN 0.39 eV (18%). At the Si and Ge of a channel, its barriers counted from H₂ in the gas were on average 0.33 eV too low (21%), and its energies to free an H atom 0.48 eV too high (18%). Some of the measured barriers count from H₂ dissolved in the oxide, which could move that first error by 0.1 eV (6%) either way. Those are all in Si, SiGe, SiC or SiO₂, and no other material's, passivant's or step's energy was checked."], "members": [{"member": "a dangling bond on Ge, backed by three Ge, at H99, 0.9 Å into the Ge from interface 2, Ge(001) under nitrided GeO₂", "note": "In HSE06 and r²SCAN the H that is given off ends bonded to Ge14, and not as a free atom.", "HSE06": 0.85, "HISS": 0.81, "LC-ωPBE": 0.69, "r²SCAN": 0.85, "r²SCAN+rVV10": 0.87, "RPBE": 0.99}, {"member": "a dangling bond on Ge, backed by three O, at H110, 5.1 Å into the amorphous GeO₂ from interface 1, Ge(001) under nitrided GeO₂", "note": "In HSE06 and r²SCAN the end reacted as it relaxed, so it was relaxed again with H194–H195 held apart, at about a learned potential's distance. It is no minimum, and energies that count from it depend on that distance. In HSE06 and r²SCAN the program warned that the band's barrier is doubtful. In HSE06 and r²SCAN no point of the path is higher than its end, which stands for the top.", "HSE06": 0.94, "HISS": 0.82, "LC-ωPBE": 0.83, "r²SCAN": 0.97, "r²SCAN+rVV10": 0.96, "RPBE": 1.21}], "agreement": {"margin": 0.05, "all methods": {"on_each_member's_sign": {"agree": 2, "disagree": 0}, "on_each_pair's_order": {"agree": 0, "disagree": 0, "too_close_to_tell": 1}}, "HISS against HSE06": {"on_each_member's_sign": {"agree": 2, "disagree": 0}, "on_each_pair's_order": {"agree": 0, "disagree": 0, "too_close_to_tell": 1}, "mean_difference": -0.08, "mean_absolute_difference_as_percent_of_the_mean_size": 8.9, "mean_absolute_difference_in_changes_between_members_as_percent_of_their_mean_size": 88.9}, "LC-ωPBE against HSE06": {"on_each_member's_sign": {"agree": 2, "disagree": 0}, "on_each_pair's_order": {"agree": 1, "disagree": 0}, "mean_difference": -0.135, "mean_absolute_difference_as_percent_of_the_mean_size": 15.1, "mean_absolute_difference_in_changes_between_members_as_percent_of_their_mean_size": 55.6}, "r²SCAN against HSE06": {"on_each_member's_sign": {"agree": 2, "disagree": 0}, "on_each_pair's_order": {"agree": 1, "disagree": 0}, "mean_difference": 0.015, "mean_absolute_difference_as_percent_of_the_mean_size": 1.7, "mean_absolute_difference_in_changes_between_members_as_percent_of_their_mean_size": 33.3}, "r²SCAN+rVV10 against HSE06": {"on_each_member's_sign": {"agree": 2, "disagree": 0}, "on_each_pair's_order": {"agree": 1, "disagree": 0}, "mean_difference": 0.02, "mean_absolute_difference_as_percent_of_the_mean_size": 2.2, "mean_absolute_difference_in_changes_between_members_as_percent_of_their_mean_size": 0.0}, "RPBE against HSE06": {"on_each_member's_sign": {"agree": 2, "disagree": 0}, "on_each_pair's_order": {"agree": 1, "disagree": 0}, "mean_difference": 0.205, "mean_absolute_difference_as_percent_of_the_mean_size": 22.9, "mean_absolute_difference_in_changes_between_members_as_percent_of_their_mean_size": 144.4}}}]}